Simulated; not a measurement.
{"formula": "C6H10Cl2CuN14", "space_group": "P2_1/c", "property": "relaxed structure and formation energy", "method": {"name": "r²SCAN+rVV10", "program": "dft", "known_error": "On molecular and organic crystals with hydrogen in our tests, none with a Hubbard U, it put 14 formation energies 0.1 eV per atom below their measured enthalpies, and made volumes 5% too small, on average. Its competing phases and elements may have used any of our builds. Put on one zero, their energies agreed within 0.13 meV per atom in nine of ten, but about one magnetic run in fifty ended in another state."}, "notes": ["The hull is built from a list of measured and predicted phases of these elements, in the same method. Most of those were relaxed by a learned potential and then loosely by DFT, which in a few left the potential's cell as it was.", "In our tests the cohesive energies of 22 transition metals missed by 0.4 eV per atom on average, and a compound carries its elements' errors in proportion.", "The formation energy leaves out zero-point energy, which matters with so much hydrogen.", "An organic compound can lie far above the hull and still keep, since its bonds change only over high barriers.", "The groups are judged by their atoms' distances, and leave out bonds to metals.", "A label such as C1 counts that element's sites, in the structure's order.", "The formation energy is relative to fcc Cu, graphite, N₂ molecules, H₂ molecules and Cl₂ molecules.", "Our list of phases has no other structure of this formula, so none was compared.", "r²SCAN binds monovalent Cu in halides too weakly against divalent Cu and the metal, by 0.3 to 0.5 eV for each Cu atom in our tests against measurement. So it makes the real CuCl, CuBr and CuI unstable, and halides with less Cu too stable.", "Without a U, the gap in r²SCAN+rVV10 of a compound with moments on an open d shell can be several times too narrow.", "r²SCAN+rVV10 can choose the wrong magnetic order, or give one to a crystal that really has none."], "caution": "Some of these results are doubtful; see the notes after them.", "values": {"formation_energy_eV_per_atom": 0.092, "energy_above_hull_meV_per_atom": 397, "cohesive_energy_eV_per_atom": 4.26, "band_gap_eV": 1.21, "gap_is_direct": false, "least_direct_gap_eV": 1.59, "density_g_per_cm3": 1.94, "volume_Å3_per_atom": 10.7, "magnetic_order": "ferromagnetic", "kind_of_order_is_decided_in_this_method": false, "net_moment_μB_per_formula_unit": 1.0, "covalent_groups_of_non_metals_per_formula_unit": {"C3H5N7": 2}, "dimensions_of_bonding": 2, "is_polar": false, "nearest_neighbours_Å": {"C–H": 1.08, "N–N": 1.14, "C–N": 1.32, "Cu–N": 1.98, "Cu–Cl": 2.3}, "neighbours": {"Cu": "2 N at 1.98 Å (180° apart) and 4 Cl (2 at 2.30 and 2 at 2.82 Å) [CuN₂Cl₄ octahedron, uneven bonds, angles 85 to 95°]", "C1": "1 H at 1.08 Å and 2 N at 1.32 and 1.33 Å (N–C–N 107°)", "C2 and C3": "2 H at 1.09 Å (108 to 109° apart), 1 N at 1.45 to 1.48 Å and 1 C at 1.52 Å (N–C–C 105 to 110°)", "N1": "1 C at 1.32 Å, 1 N at 1.35 Å (C–N–N 107°) and 1 Cu at 1.98 Å", "N2 and N4": "2 N at 1.29 to 1.35 Å (107 to 110° apart)", "N3": "2 C at 1.33 and 1.45 Å and 1 N at 1.35 Å", "N5": "1 N at 1.22 Å and 1 C at 1.48 Å (N–N–C 116°)", "N6": "2 N at 1.14 and 1.22 Å (173° apart)", "N7": "1 N at 1.14 Å", "H1, H2, H3, H4 and H5": "1 C at 1.08 to 1.09 Å", "Cl": "2 Cu at 2.30 and 2.82 Å (138° apart)"}, "shortest_distances_of_other_pairs_Å": {"Cu–C": 2.97}, "lowest_mixture_of_other_formulas": [{"formula": "NH4Cl", "space_group": "P-43m", "share_of_atoms": 0.364, "formation_energy_eV_per_atom": -0.706, "structure_is_from": "the Materials Project"}, {"formula": "N2", "space_group": "P4_2/mnm", "share_of_atoms": 0.303, "formation_energy_eV_per_atom": -0.047, "structure_is_from": "the Materials Project"}, {"formula": "C3H6N6", "space_group": "P2_1/c", "share_of_atoms": 0.151, "formation_energy_eV_per_atom": -0.23}, {"formula": "C", "share_of_atoms": 0.151}, {"formula": "Cu", "share_of_atoms": 0.03}], "energy_above_that_mixture_meV_per_atom": 397}, "measured": ["Measured at an unlisted temperature: a = 15.616 Å, b = 6.702 Å, c = 7.208 Å and β = 91.87° (Ivashkevich et al., Acta Crystallographica E, 2001; COD 2200570). The relaxed volume is 6.4% smaller. In the measured cell, the relaxed fractional coordinates put every atom but H within 0.25 Å of its measured place, and every H within 0.41 Å. A measured place of H is often rough, above all where it was found with X-rays, which hardly see H and put it too near the atom that it is bonded to.", "Measured: volume 11.42 Å³/atom (293 K, diffraction)."], "structure": {"cell": {"a": 15.369, "b": 6.661, "c": 6.896, "beta": 90.61}, "sites": [["Cu", "2a", 0, 0, 0], ["C", "4e", 0.1232, 0.1565, 0.501], ["C", "4e", 0.2505, 0.5725, 0.9453], ["C", "4e", 0.3378, 0.5642, 0.0502], ["N", "4e", 0.1118, 0.1474, 0.9888], ["N", "4e", 0.1892, 0.0656, 0.9403], ["N", "4e", 0.206, 0.1195, 0.4596], ["N", "4e", 0.2463, 0.2053, 0.9217], ["N", "4e", 0.3748, 0.7319, 0.5328], ["N", "4e", 0.4449, 0.7038, 0.6131], ["N", "4e", 0.4904, 0.1574, 0.8196], ["H", "4e", 0.076, 0.0439, 0.5393], ["H", "4e", 0.2076, 0.6851, 1.0075], ["H", "4e", 0.2587, 0.607, 0.7918], ["H", "4e", 0.33, 0.5242, 0.2026], ["H", "4e", 0.3808, 0.0459, 0.4828], ["Cl", "4e", 0.0585, 0.7185, 0.7244]], "relaxed_in": "r²SCAN+rVV10", "before_relaxation": {"source": "a measured one from the Crystallography Open Database", "space_group": "P2_1/c", "cell": {"a": 15.616, "b": 6.702, "c": 7.208, "beta": 91.87}, "sites": [["Cu", "2a", 0, 0, 0], ["C", "4e", 0.1244, 0.1602, 0.4984], ["C", "4e", 0.2527, 0.562, 0.9532], ["C", "4e", 0.3325, 0.5609, 0.0685], ["N", "4e", 0.1112, 0.1469, 0.9928], ["N", "4e", 0.1874, 0.0609, 0.9586], ["N", "4e", 0.206, 0.1268, 0.469], ["N", "4e", 0.2448, 0.1972, 0.9424], ["N", "4e", 0.3749, 0.7459, 0.5364], ["N", "4e", 0.4451, 0.7264, 0.6084], ["N", "4e", 0.4891, 0.1906, 0.8334], ["H", "4e", 0.0832, 0.0633, 0.5196], ["H", "4e", 0.2165, 0.6709, 0.992], ["H", "4e", 0.2664, 0.5841, 0.8245], ["H", "4e", 0.3198, 0.5459, 0.1986], ["H", "4e", 0.3692, 0.0484, 0.5327], ["Cl", "4e", 0.0575, 0.7171, 0.7151]]}}, "notes_on_the_results": {"notes": ["DFT reaches this structure both by itself and after a learned potential has taken the relaxation's first steps. No distortion of lower symmetry was looked for, except any that an order of spins or orbitals brings, so the crystal may be unstable against one.", "Its volume ends 6% smaller than in the measured structure from which it began. The calculation leaves out thermal and zero-point expansion.", "Through its 2 N and 4 Cl, Cu shares corners with 4 Cu (Cu–Cl–Cu 138°). That count leaves out C.", "The strongest bonds, judged by their lengths, form layers, and the shortest contact between those is N–H at 2.84 Å. Between atoms other than H it is N–N at 3.23 Å.", "The magnetic order is undecided, since the lowest states are too close to rank with confidence.", "The band gap runs from the top of the valence bands at Γ in the majority spin to the bottom of the conduction bands at a point near k = (0.33, 0, 0.4) in the other. The least direct gap within one spin lies at a point near k = (0.25, 0.29, −0.1). Here k is in the reciprocal axes of the conventional cell."]}, "run_times": {"relaxation_and_ground_state": ["The learned potential PET-MAD, first guess at the structure, which DFT may not use (66 atoms): 31 s on 4 vCPUs (AMD EPYC).", "r²SCAN+rVV10 single point, 17 runs: from 10 s (66 atoms, 8 k-points, spin-polarised, light settings) to 41 s (132 atoms, 9 k-points, spin-polarised, light settings) on 16 vCPUs (Intel Xeon), summing to 7.5 min.", "r²SCAN+rVV10 relaxation, 4 runs (spin-polarised): from 53 s (66 atoms, 60 k-points, 2 steps) to 94 s (66 atoms, 8 k-points, 14 steps) on 16 vCPUs (Intel Xeon), summing to 5.0 min.", "r²SCAN+rVV10 single point with band energies, 2 runs (66 atoms, 60 k-points, spin-polarised): 81 s (bands at 44 k-points) and 91 s (bands at 36 k-points) on 16 vCPUs (Intel Xeon).", "Together these used 4.1 vCPU-hours."]}}